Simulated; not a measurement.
{"formula": "Li3TaO4", "space_group": "C2/c", "property": "surface energy and band edges", "of": {"face": "(0 1 0)", "termination": "Li3O3, with TaO at 0.19 Å beneath it as cut"}, "method": {"name": "r²SCAN on a slab, with HSE06 for the band edges that are marked so", "program": "dft", "known_error": "In our tests on ten faces, ionisation energies were on average 0.4 eV off in HSE06 and 0.8 in r²SCAN, and up to 1.1 and 1.7 too low (MgO), and seven faces' affinities 0.3 and 0.4 eV off on average, and up to 0.9 and 1.2; the surface energy is untested."}, "notes": ["The band edges are the crystal's own, and leave out the face's states in the gap.", "The cut breaks 17.1 Li–O (2.04 to 2.10 Å) and 5.7 Ta–O (2.14 Å) bonds per nm², for the two new faces together.", "The slab is bare and stoichiometric. A learned potential (PET-OMat) chose its cut and starting positions, from which r²SCAN relaxed it, with its middle held. A reconstruction may have been missed.", "The values leave out spin–orbit coupling.", "The remaining notes are on the crystal's structure and ground state.", "In a wide-gap oxide of Ti, V, Nb, Ta, Mo or W, the gap in r²SCAN is typically 0 to 15% below the measured edge of absorption, by our tests."], "structure": {"cell": {"a": 8.481, "b": 8.495, "c": 9.28, "beta": 117.08}, "sites": [["Li", "8f", 0.0411, 0.1021, 0.1251], ["Li", "8f", 0.1809, 0.3767, 0.3636], ["Li", "8f", 0.1868, 0.1186, 0.8863], ["Ta", "8f", 0.0796, 0.3583, 0.6248], ["O", "8f", 0.0578, 0.3905, 0.1126], ["O", "8f", 0.0605, 0.1373, 0.6178], ["O", "8f", 0.1657, 0.3761, 0.8625], ["O", "8f", 0.1956, 0.1249, 0.3678]], "relaxed_in": "r²SCAN", "starting_structure": "a measured one from the Crystallography Open Database", "slab": {"atoms": 160, "thickness_A": 21.2, "surface_cell": {"a": 8.48, "b": 9.28, "gamma": 117.1}}}, "values": {"surface_energy_J_per_m2": 0.74, "ionisation_energy_eV": 6.56, "electron_affinity_eV": 1.41, "ionisation_energy_hse06_eV": 7.29, "electron_affinity_hse06_eV": 1.05, "gap_at_face_eV": 4.84, "filled_surface_states_above_valence_top_eV": 0.31, "tensile_surface_stress_averaged_over_directions_N_per_m": 1.7, "outer_atoms_move_out_from_slab_middle_A": {"O": 0.06, "Li": {"least": -0.12, "greatest": 0.04}}}, "ground_state": {"method": "r²SCAN", "program": "dft", "energy_above_hull_meV_per_atom": 0, "magnetic_order": "none"}, "run_times": {"this_property": ["The learned potential PET-OMat, first guess at the structure, which DFT may not use (32 atoms): 11 s on 4 vCPUs (AMD EPYC).", "The learned potential PET-OMat, screening and relaxations of candidate slabs, 4 runs: from 1.9 min (at most 128 atoms, 1 face) to 10 min (at most 128 atoms, 14 faces) on 16 vCPUs (AMD EPYC), summing to 20 min.", "r²SCAN relaxation in a fixed cell, 6 runs (cell with vacuum): from 67 s (64 atoms, 6 k-points, 7 steps) to 3.9 min (160 atoms, 4 k-points, 3 steps) on 16 vCPUs, summing to 13 min.", "r²SCAN single point, 10 runs: from 7 s (32 atoms, 60 k-points) to 2.0 min (160 atoms, 9 k-points, cell with vacuum) on 16 vCPUs, summing to 7.0 min.", "r²SCAN single point, 2 runs (32 atoms): 17 s (48 k-points) and 19 s (54 k-points) on 4 vCPUs (AMD EPYC).", "r²SCAN single point with band energies, 3 runs (cell with vacuum): from 1.8 min (96 atoms, 16 k-points, bands at 20 k-points) to 7.8 min (160 atoms, 9 k-points, bands at 17 k-points) on 16 vCPUs, summing to 12 min.", "r²SCAN single point with band energies, 2 runs (32 atoms, bands at 1 k-point): 12 s (18 k-points) and 16 s (30 k-points) on 4 vCPUs (AMD EPYC).", "HSE06 single point with band energies (32 atoms, 18 k-points, bands at 3 k-points): 73 s on 16 vCPUs (AMD EPYC).", "HSE06 single point, 3 runs (4 k-points, cell with vacuum): from 5.8 min (64 atoms) to 16 min (96 atoms) on 16 vCPUs, summing to 31 min.", "Together these used 23 vCPU-hours.", "These runs were for 3 cuts of its faces together."]}}